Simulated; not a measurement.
{"formula": "BaAuGa", "space_group": "P2_13", "property": "optical response and colour of a metal", "method": {"name": "r²SCAN", "program": "dft", "known_error": "In our tests on 21 metals, its reflectance near 633 nm missed the measured one by 4 percentage points in the median, but by 19 to 28 in copper, TiN and AuAl₂, and in an earlier test by 38 in VN."}, "notes": ["The spectrum is that of independent particles, without local fields or spin–orbit coupling. The free electrons' damping isn't calculated, but taken as 0.1 eV. The transitions between bands are smeared by 0.1 eV, and their lifetimes, which would smooth peaks and dips, are left out.", "A reflectance is a flat surface's at normal incidence, and the colour is that of its mirror reflection in daylight. They and ε are means over polarisations. The film is free-standing and has that mean ε, and the sunlight is AM1.5G. The sphere is far smaller than the wavelength, and a value for a range is a mean over photon energy. The dip is the lowest clear local minimum from 390 to 750 nm, and its place is only rough.", "r²SCAN puts the filled d bands of Au too high, so any transitions from them begin too low, in a true metal by some tenths of an eV.", "The lowest plasmon is taken as the first energy at which ε₁ rises through zero with an ε₂ under 2, or under 5 if that zero is sharp. The strongest peak of energy loss can lie far higher. Over 8 eV ε₁ often grazes zero, so the plasmon can be many eV wide, and another zero could have counted. Its energy hasn't been tested against measurement."], "values": {"unscreened_plasma_energy_of_free_electrons_eV": 1.94, "lowest_plasmon_eV": 9.31, "interband_onset_eV": null, "reflectance_percent": {"450 nm": 50, "550 nm": 47, "633 nm": 50, "650 nm": 51}, "permittivity_at_633_nm": {"ε1": -0.81, "ε2": 15}, "dip_in_reflectance": {"wavelength_nm": 400, "reflectance_percent": 45}, "interband_ε2": {"0.5 eV": 37, "0.75 eV": 27, "1 eV": 27, "1.25 eV": 33, "1.5 eV": 25, "2 eV": 15, "3 eV": 9.5, "5 eV": 4.0}, "plasmonic_quality_−ε1/ε2_at_633_nm": 0.05, "colour_CIELAB": {"L*": 75, "a*": 1, "b*": -2, "C*": 2}, "sunlight_absorbed_by_an_opaque_piece_percent": 46, "daylight_through_a_10_nm_film_percent": 30, "absorption_of_a_small_sphere_in_water_um2_per_um3": {"400 to 700 nm": 20, "700 to 1350 nm": 5.2}, "mean_interband_ε2_from_800_to_2500_nm": 29}, "structure": {"cell": {"a": 6.97}, "sites": [["Ba", "4a", 0.113, 0.113, 0.113], ["Au", "4a", 0.8362, 0.8362, 0.8362], ["Ga", "4a", 0.4122, 0.4122, 0.4122]], "relaxed_in": "r²SCAN", "starting_structure": "a calculated one from the Materials Cloud three-dimensional crystals database, as copied in the data set Massive Atomic Diversity"}, "ground_state": {"method": "r²SCAN", "program": "dft", "energy_above_hull_meV_per_atom": 0, "magnetic_order": "none"}, "notes_on_the_results": {"notes": ["The mean ε₁ first rises through zero at 0.21 eV, but with an ε₂ of 80 that is too damped to count as a plasmon. The lowest zero that is sharp, or has little loss, is the plasmon at 9.31 eV.", "Up to 8 eV, the mean ε₂ of the transitions between bands has a local peak of 33 at 1.2 eV. It is already over 1 at 0.3 eV, the lowest energy that is looked at, so no onset is given. A clear window, in which it stays under 1 just above the plasmon, is looked for only where the plasmon lies under 5 eV.", "Between 0.5 and 5 eV, a small sphere of it in water absorbs with its most prominent peak at 4.56 eV, where its cross-section for each volume is 104 μm² per μm³ and ε is −2.0 + 4.1i. The sphere's plasmon needs ε₁ near −3.5 and a small ε₂."]}, "run_times": {"this_property": ["r²SCAN single point with independent-particle optics (12 atoms, 250 k-points, 112 empty bands): 21 min on 4 vCPUs (Intel Xeon)."]}}